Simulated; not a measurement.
{"formula": "CaPdAgGe2", "space_group": "I-4m2", "property": "optical response and colour of a metal", "method": {"name": "r²SCAN", "program": "dft", "known_error": "In our tests on 21 metals, its reflectance near 633 nm missed the measured one by 4 percentage points in the median, but by 19 to 28 in copper, TiN and AuAl₂, and in an earlier test by 38 in VN."}, "notes": ["The spectrum is that of independent particles, without local fields or spin–orbit coupling. The free electrons' damping isn't calculated, but taken as 0.1 eV. The transitions between bands are smeared by 0.1 eV, and their lifetimes, which would smooth peaks and dips, are left out.", "A reflectance is a flat surface's at normal incidence, and the colour is that of its mirror reflection in daylight. They and ε are means over polarisations. The film is free-standing and has that mean ε, and the sunlight is AM1.5G. The sphere is far smaller than the wavelength, and a value for a range is a mean over photon energy. The dip is the lowest clear local minimum from 390 to 750 nm, and its place is only rough.", "r²SCAN puts the filled d bands of Ag too high, so any transitions from them begin too low, in a true metal by some tenths of an eV.", "The lowest plasmon is taken as the first energy at which ε₁ rises through zero with an ε₂ under 2, or under 5 if that zero is sharp. The strongest peak of energy loss can lie far higher. Over 8 eV ε₁ often grazes zero, so the plasmon can be many eV wide, and another zero could have counted. Its energy hasn't been tested against measurement."], "values": {"unscreened_plasma_energy_of_free_electrons_eV": 5.49, "least_unscreened_plasma_energy_over_polarisations_eV": 4.9, "polarisation_of_plasmon_and_onset": "along c", "lowest_plasmon_eV": 13.62, "interband_onset_eV": null, "reflectance_percent": {"450 nm": 39, "550 nm": 46, "633 nm": 51, "650 nm": 51}, "permittivity_at_633_nm": {"ε1": -3.7, "ε2": 9.3}, "dip_in_reflectance": {"wavelength_nm": 500, "reflectance_percent": 35}, "interband_ε2": {"0.5 eV": 43, "0.75 eV": 27, "1 eV": 13, "1.25 eV": 12, "1.5 eV": 11, "2 eV": 8.8, "3 eV": 10, "5 eV": 6.5}, "plasmonic_quality_−ε1/ε2_at_633_nm": 0.4, "colour_CIELAB": {"L*": 73, "a*": 7, "b*": 9, "C*": 11}, "sunlight_absorbed_by_an_opaque_piece_percent": 41, "daylight_through_a_10_nm_film_percent": 49, "width_of_hyperbolic_range_eV": 0.0, "absorption_of_a_small_sphere_in_water_um2_per_um3": {"400 to 700 nm": 23, "700 to 1350 nm": 8.6}, "mean_interband_ε2_from_800_to_2500_nm": 19}, "structure": {"cell": {"a": 4.33, "c": 10.39}, "sites": [["Ca", "2a", 0, 0, 0], ["Pd", "2c", 0, 0.5, 0.25], ["Ag", "2d", 0, 0.5, 0.75], ["Ge", "4e", 0, 0, 0.3826]], "relaxed_in": "r²SCAN", "starting_structure": "a calculated one from the Alexandria database"}, "ground_state": {"method": "r²SCAN", "program": "dft", "energy_above_hull_meV_per_atom": 44, "magnetic_order": "none"}, "notes_on_the_results": {"notes": ["The free electrons' plasma energy is 5.49 eV (4.9 across c and 6.5 along c). The plasmon is given for light polarised along c, where the crystal conducts best. That polarisation's ε₁ first rises through zero at 4.13 eV, but with an ε₂ of 5.9 that is too damped to count as a plasmon. The lowest zero that is sharp, or has little loss, is the plasmon at 13.62 eV.", "Up to 8 eV, the mean ε₂ of the transitions between bands has a local peak of 11 at 3.1 eV. For light polarised along c, the ε₂ of the transitions between bands is already over 1 at 0.3 eV, the lowest energy that is looked at, so no onset is given. A clear window, in which it stays under 1 just above the plasmon, is looked for only where the plasmon lies under 5 eV.", "At 633 nm, by axis, ε is 0.63 + 9.2i across c and −12 + 9.4i along c. Depending on the polarisation, it reflects 39% across c and 74% along c, a contrast of 34 points by the unrounded values.", "Between 0.5 and 5 eV, a small sphere of it in water absorbs with its most prominent peak at 2.32 eV, where its cross-section for each volume is 29 μm² per μm³ and ε is −6.0 + 5.9i for the polarisation that absorbs most. By 5 eV that cross-section has risen further, to 66. The sphere's plasmon needs ε₁ near −3.5 and a small ε₂.", "From 2.25 eV to 3.98 eV, ε₁ is negative for one polarisation and positive for another, and that is the widest of several such stretches. But to count as hyperbolic it has to be larger in size than ε₂ in both, and no such range is 0.05 eV wide. Within that stretch it comes nearest at 2.47 eV, where ε is 3.6 + 6.0i across c and −4.0 + 6.9i along c."]}, "run_times": {"this_property": ["r²SCAN single point with independent-particle optics (5 atoms, 600 k-points, 78 bands, k·p interpolation between the k-points): 49 s on 4 vCPUs (AMD EPYC)."]}}